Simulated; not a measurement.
{"material": "amorphous Ca₆₈Ti₂₀Mg₁₂", "nominal_atomic_percent": {"Ca": 68.0, "Mg": 12.0, "Ti": 20.0}, "how_its_cells_were_made": "The learned potential PET-MAD-S 1.6 cooled 6 melts of about 100 atoms (starting temperature 1400 to 1800 K) at 16 to 19 K/ps, with its pressure corrected to DFT's, to 45% of their starting temperature, and then to 300 K in a few ps. VASP, in r²SCAN at one k-point, without spin, then relaxed each glass's atoms and volume at 0 K. So fast a quench leaves more disorder than a real glass has, and the composition may really crystallise or unmix.", "caution": "Some of these results are doubtful; see the notes after them.", "cell": "Number 3 of 6. One cell's values scatter about the glass's.", "atoms_in_the_cell": {"Ca": 68, "Mg": 12, "Ti": 20}, "structure": {"method": "A learned potential's quench, relaxed in r²SCAN by VASP.", "cubic_cell_side_angstrom": 15.28, "positions_angstrom": {"Ca": [[5.87, 7.72, 2.57], [12.54, 13.6, 3.45], [7.77, 4.71, 1.1], [5.04, 0.33, 8.08], [12.48, 0.87, 6.22], [3.09, 8.6, 15.1], [8.22, 1.56, 5.96], [12.58, 12.22, 7.33], [7.46, 4.51, 8.41], [0.76, 5.7, 14.76], [15.21, 7.49, 4.98], [9.23, 4.69, 12.34], [6.67, 7.51, 14.19], [9.87, 7.0, 3.13], [11.67, 11.64, 14.56], [12.52, 9.37, 10.51], [0.29, 11.55, 4.41], [9.85, 14.81, 8.58], [7.36, 13.21, 6.48], [14.14, 8.91, 14.35], [10.62, 7.5, 14.7], [2.88, 12.54, 10.14], [4.49, 3.85, 9.93], [12.61, 15.26, 0.21], [5.34, 10.3, 7.82], [2.58, 2.99, 13.37], [11.71, 3.65, 15.08], [11.82, 8.55, 6.3], [12.57, 9.72, 2.54], [7.63, 8.0, 6.03], [10.39, 2.64, 3.12], [8.38, 13.33, 13.94], [6.88, 12.86, 10.43], [12.98, 5.96, 12.16], [8.18, 1.45, 15.06], [10.83, 12.6, 11.11], [10.18, 5.06, 6.27], [1.08, 4.84, 10.48], [5.95, 3.91, 13.13], [13.36, 6.06, 1.95], [3.36, 12.76, 6.1], [5.38, 11.53, 14.97], [1.09, 8.56, 11.56], [13.38, 4.36, 5.33], [4.81, 15.02, 13.16], [8.66, 10.21, 1.11], [9.68, 11.08, 4.62], [4.88, 9.57, 11.56], [7.51, 1.41, 10.8], [9.93, 6.95, 9.57], [14.67, 12.04, 11.63], [10.75, 0.83, 12.41], [1.94, 0.95, 10.33], [0.7, 14.81, 13.57], [3.45, 7.32, 8.91], [11.39, 3.19, 9.38], [8.67, 9.59, 12.06], [3.22, 9.06, 4.88], [8.61, 14.25, 2.64], [5.81, 11.69, 3.44], [0.51, 14.46, 7.4], [0.6, 10.02, 8.02], [14.15, 2.54, 12.38], [9.15, 10.48, 8.44], [13.43, 15.13, 9.99], [0.0, 11.94, 0.71], [4.68, 5.66, 6.01], [13.76, 6.33, 8.51]], "Mg": [[3.67, 6.32, 12.47], [2.68, 6.26, 2.79], [2.88, 11.06, 2.1], [4.28, 5.43, 0.26], [0.68, 8.64, 2.07], [13.73, 1.76, 3.07], [14.71, 2.73, 8.39], [1.19, 5.06, 6.79], [2.31, 11.52, 13.45], [15.16, 2.48, 0.48], [2.62, 2.67, 7.57], [7.42, 4.52, 4.45]], "Ti": [[6.43, 6.55, 10.94], [3.9, 1.25, 2.94], [6.75, 7.75, 9.28], [0.4, 14.93, 4.26], [2.9, 13.6, 0.4], [0.6, 4.29, 3.26], [5.03, 2.37, 0.7], [5.33, 14.8, 1.43], [2.88, 13.97, 3.11], [0.75, 14.91, 1.57], [2.71, 3.43, 4.76], [0.4, 2.16, 5.5], [5.11, 2.35, 5.18], [6.54, 1.8, 2.89], [2.53, 3.36, 1.4], [5.43, 15.01, 4.36], [3.0, 0.81, 0.38], [4.79, 3.97, 2.92], [1.3, 1.76, 3.12], [2.8, 0.68, 5.42]]}}, "density": {"method": "The volume that VASP's r²SCAN gave after the learned potential's quench.", "known_error": "Against 31 measured amorphous metals it was 3% high on average, and its root-mean-square error in a change was 9%.", "g_per_cm3": 1.85}, "resistivity": {"method": "Calculated by the Kubo–Greenwood formula, in r²SCAN without spin, by our plane-wave PAW DFT code, at 500 eV on a shifted 3×3×3 mesh. The formula's delta function is broadened to a half-width of 0.1 eV at 1/e of its height. The conductivity is averaged over the axes. The structure is VASP's relaxed one, with no thermal motion, so the temperature enters only by the Fermi function. Spin–orbit coupling, localisation beyond the cell, and a real sample's impurities, voids and surfaces are left out.", "known_error": "It narrowly missed our bar on 93 measured amorphous metals with under 40% of Mn, Fe and Co. It was about 10% low on average, and the root-mean-square error of the logarithm was 26% (32% among films), against 53% for one constant. By a split made afterwards, the 71 that are based on transition metals give 21% against 28%, with 83% of clearly different pairs in the right order, where our bar is 85%. All ten that measure over 300 µΩ cm came out at 0.4 to 0.7 of that. Only one of the 93 held nitrogen, and none was a boride or phosphide of an early transition metal.", "at_300_k_microohm_cm": 109.0, "at_other_broadenings_microohm_cm": {"0.05 eV": 110.0, "0.2 eV": 116.0, "0.4 eV": 148.0}, "notes_on_the_results": {"cautions": ["Among the checked alloys that were calculated at 100 to 200 µΩ cm, one constant did as well as this method (22%), so a small difference from another such alloy may not be real."]}}, "density_of_states": {"method": "Our sums over the same levels, in r²SCAN without spin, by our plane-wave PAW DFT code, each broadened by exp(−x²/s²) with s = 0.15 eV, and counting both spins.", "known_error": "It wasn't checked against measurements. A measured Sommerfeld coefficient is larger than the bare one, by the electrons' coupling to vibrations and spins.", "at_the_fermi_level_per_ev_and_atom": 1.2}, "notes_on_the_results": {"caution": ["Some or all of this alloy's cells have partly unmixed, into domains about as wide as a cell. So the values can depend on the cell's size, and needn't be a uniform glass's."]}, "run_times": ["r²SCAN ground state and Kubo–Greenwood sums in our DFT code (100 atoms): 567 s on 16 vCPUs (AMD EPYC)."]}